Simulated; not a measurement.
{"formula": "BaNiO3", "space_group": "P6_3/mmc", "property": "point defect", "of": {"defect": "interstitial O"}, "method": {"name": "HSE06 supercell at one k-point, with the atoms held where r²SCAN left them after a search in PBEsol, and corrected for its size", "program": "VASP 6.6.1, with our DFT code for the band gap and the permittivities, and pydefect 0.10.1 for the correction", "known_error": "This sort of defect wasn't checked systematically, but donors' levels deeper than 0.1 eV were 0.3 eV from measured ones on average, and anion vacancies' 0.5 eV."}, "notes": ["Charges from 0 to −2 were calculated, in a supercell of 60 atoms whose images lie 9.6 Å apart. There, at one mean-value k-point, away from Γ, VASP relaxed nine defect structures with PBEsol, and then, with r²SCAN, the best at each charge that the defect held. A relaxation stops, often at its first step in the second functional, once it is predicted to gain under 4 meV more in the first or 8 meV in the second, and that gain is counted. One that runs out of steps may have up to 50 meV left. The size correction (after Kumagai and Oba) uses a static permittivity of 12 to 103 by axis.", "In such a compound of Ni, HSE06's gap may be too wide as well as too narrow, and the levels' depths err with it.", "The remaining notes are on the crystal's structure and ground state.", "The gap in r²SCAN is typically 20 to 30% too narrow, by our tests."], "caution": "Some of these results are doubtful; see the notes after them.", "values": {"host_band_gap_eV": 3.25, "stable_charges": null, "transition_levels": [{"charges": "0/-1", "above_valence_band_eV": null, "below_conduction_band_eV": null}]}, "structure": {"cell": {"a": 5.65, "c": 4.779}, "sites": [["Ba", "2c", "1/3", "2/3", 0.25], ["Ni", "2a", 0, 0, 0], ["O", "6h", 0.8533, 0.7066, 0.25]], "relaxed_in": "r²SCAN", "starting_structure": "a measured one from the Crystallography Open Database"}, "ground_state": {"method": "r²SCAN", "program": "our DFT code", "energy_above_hull_meV_per_atom": 0, "magnetic_order": "none"}, "notes_on_the_results": {"notes": ["VASP then ran HSE06 on two of the defect's structures and on the perfect cell, with the atoms held. Those are the states that were stable in r²SCAN or might become so, and the hybrid hasn't tested any other charge. The valence-band top is the perfect cell's highest level, moved by r²SCAN's step from its k-point to the true top, and the gap of 3.3 eV is HSE06's by our DFT code.", "In a hybrid, at least one of this crystal's defects came out stable throughout the gap with its spin spread over many atoms. So the host's own atoms probably take moments in any cell that has spin, which then lies far too low beside those that were run without it. No charge or level here is settled.", "The study in r²SCAN has these doubts. At a charge of −1, but for the move of the conduction-band bottom to HSE06's, electrons are bound hardly more deeply than in the perfect crystal, if at all, and may lie on the host. So that charge isn't counted. Whether a charge more negative than 0 is stable isn't known, since that turns on an energy that this method can't give. The hybrid ran only on its structures, so a level beside a charge of −1 isn't settled here either.", "As the Fermi level rises through the gap, the defect's charge seems to go from 0 to −1. (0/−1) isn't settled, and came out 2.07 eV above the valence-band top and 1.18 eV below the conduction-band bottom. No positive state was found to be stable in the gap.", "Counting from the valence-band top, the study from r²SCAN's energies, in the same gap, has (0/−1) at 2.49 eV. Not all of that study's levels are settled.", "At a charge of −1, with one unpaired electron and 70% of the atoms' spin on two Ni, it has 1 O at 1.38 Å, and one O atom has moved 0.8 Å away from it. At a charge of 0, it has 1 O at 1.39 Å.", "At a charge of −1, HSE06 leaves a force of 1.5 eV/Å, net of any in the perfect cell, on an atom, so that state might gain up to some tenths of an eV by relaxing.", "No run was made at a positive charge, since the search stops where PBEsol shows no level of the defect's own for more holes, so such a state isn't ruled out.", "Each charge's spin was chosen in PBEsol, at a k-point that splits degenerate levels, so a higher one may be the true one. Only its likeliest places were calculated, so a lower one may have been missed. Only the nearest neighbours are listed, so longer bonds may be left out. The host's Ni may turn high-spin beside a defect, which wasn't sought, so lower states may have been missed."]}, "run_times": {"this_property": ["Our DFT code, r²SCAN single point (10 atoms, 80 k-points): 6 s on 4 vCPUs (AMD EPYC).", "Our DFT code, HSE06 single point with band energies (10 atoms, 80 k-points, bands at 2 k-points): 32 s on 16 vCPUs (AMD EPYC).", "Our DFT code, r²SCAN single point with band energies (10 atoms, 150 k-points, bands at 4 k-points): 6 s on 4 vCPUs (AMD EPYC).", "Our DFT code, r²SCAN DFPT Γ-point phonons, permittivity and Born charges with their ground state (10 atoms, 150 k-points, further k-points of its own for the field's response): 18 s on 16 vCPUs (AMD EPYC).", "Our DFT code, r²SCAN DFPT Γ-point phonons with their ground state (10 atoms, 576 k-points): 37 s on 16 vCPUs (AMD EPYC).", "pydefect, finite-size charge corrections, 7 runs: 2 to 3 s each on 4 vCPUs, summing to 18 s.", "Its runs, timed or not, include those on the perfect crystal, and the semilocal search for the defect's structures."]}}